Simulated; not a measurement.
{"formula": "BaMg6", "space_group": "Pnma", "property": "Bader charges", "method": {"name": "r²SCAN, with Bader's analysis of an all-electron density by linearised augmented plane waves (LAPW), on the structure that was relaxed by PAW", "program": "The DFT code, after a first analysis in the DFT code", "known_error": "LAPW is used since a first analysis by PAW showed a very flat density between the atoms. There a small change of the density can create, remove or multiply the electrons outside the atoms, and the DFT code warns that even a small error or strain can change an atom's charge by over 1 e. We give no figure for LAPW's own error, and these values are for one functional, one volume and one k-mesh, and for its default basis. A larger basis can still change or remove a faint maximum."}, "notes": ["Sites are numbered by element in the order of the structure's list, and are given only where an element's atoms differ by 0.05 e or more.", "A Bader charge is not an oxidation state: in a salt it's usually smaller, and in an alloy it also counts how the atoms share the space.", "Our own script averages the atoms' charges, and gives any maximum of the density on a bond between two like atoms of a non-metal or metalloid to those atoms.", "Electrons between the atoms, as in an electride, count as an atom's unless the density has a maximum there."], "structure": {"cell": {"a": 10.032, "b": 6.082, "c": 12.764}, "sites": [["Ba", "4c", 0.2422, 0.25, 0.06], ["Mg", "4c", 0.0867, 0.25, 0.5184], ["Mg", "4c", 0.1868, 0.25, 0.7507], ["Mg", "4c", 0.3586, 0.25, 0.3559], ["Mg", "4c", 0.4435, 0.25, 0.5935], ["Mg", "8d", 0.0662, 0.0069, 0.3092]], "relaxed_in": "r²SCAN", "starting_structure": "a calculated one from the Alexandria database"}, "values": {"mean_charges_e": {"Ba": 1.01, "Mg": -0.12}, "charges_of_unlike_sites_e": {"Mg1": -1.04, "Mg2": -0.57, "Mg3": 0.53, "Mg4": -0.34, "Mg5": 0.35}, "mean_basin_volumes_Å3": {"Ba": 31.6, "Mg": 26.6}, "electrons_outside_the_atoms_per_formula_unit": 0.3}, "ground_state": {"method": "r²SCAN", "program": "dft", "energy_above_hull_meV_per_atom": 28, "magnetic_order": "none"}, "notes_on_the_results": {"notes": ["The density has maxima away from the nuclei, whose 0.30 electrons per formula unit belong to no atom.", "Those maxima are faint: on the way to a nearby nucleus the density falls by at most 0.14%. The charges of a formula unit's atoms add up to the electrons outside the atoms, and so depend on them too.", "Without the faint maxima, the charge of one of Mg's sites would be about 0.15 e lower, by a rough estimate that shares each maximum equally among its nearest atoms.", "No other run in this record confirms LAPW's figures."]}, "run_times": {"this_property": ["r²SCAN single point with Bader charges (28 atoms, 120 k-points): 56 s on 16 vCPUs (Intel Xeon).", "r²SCAN all-electron LAPW single point with Bader charges (28 atoms, 120 k-points): 3.3 min on 4 vCPUs (Intel Xeon).", "Together these used 28 vCPU-minutes."]}}